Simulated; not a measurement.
{"formula": "Fe14AlSi", "space_group": "P4/mmm", "property": "plasma frequency and Fermi velocity", "method": {"name": "r²SCAN", "program": "The DFT code and BoltzTraP2 26.3.1", "known_error": "In our tests on 28 metals, its plasma frequencies missed the measured ones by 13% in the median and were mostly too high, most of all in the magnets Fe and FeSn, at 1.7 and 2.6 times the measured."}, "notes": ["BoltzTraP2 interpolated the bands from 115 irreducible k-points. The sums over the Fermi surface are at 300 K, without spin–orbit coupling. The plasma frequency is Drude's, unscreened. All electrons are taken to have one mean free path λ, which isn't calculated. Correlations that make electrons heavier are left out.", "These are the figures of the magnetic order that is given, and can change much with that order.", "The remaining notes are on the crystal's structure and ground state.", "r²SCAN puts the magnetic metals Cr, Fe and Co too low in energy beside many of their compounds, so one that has been made can seem unstable, most of all where that element is among its competing phases.", "r²SCAN can give a metal moments that are too large, or that the real one lacks, and can choose the wrong order."], "values": {"plasma_frequency_eV": 4.58, "rms_fermi_velocity_1e5_m_per_s": 4.19, "resistivity_times_mean_free_path_1e-16_ohm_m2": 12.5, "lowest_plasma_frequency_eV": 4.37, "highest_plasma_frequency_eV": 4.96, "resistivity_times_mean_free_path_along_best_axis_1e-16_ohm_m2": 10.5, "resistivity_times_mean_free_path_along_worst_axis_1e-16_ohm_m2": 13.7, "spin_polarisation_of_current_percent": 69}, "structure": {"cell": {"a": 5.747, "c": 5.677}, "sites": [["Fe", "1a", 0, 0, 0], ["Fe", "1c", 0.5, 0.5, 0], ["Fe", "2e", 0, 0.5, 0.5], ["Fe", "2f", 0, 0.5, 0], ["Fe", "8r", 0.2523, 0.2523, 0.2458], ["Al", "1b", 0, 0, 0.5], ["Si", "1d", 0.5, 0.5, 0.5]], "relaxed_in": "r²SCAN", "starting_structure": "a calculated one from the Alexandria database"}, "ground_state": {"method": "r²SCAN", "program": "dft", "energy_above_hull_meV_per_atom": 11, "magnetic_order": "ferromagnetic"}, "notes_on_the_results": {"notes": ["The plasma frequency is 4.37 eV in the ab plane and 4.96 along c, with a root mean square of 4.58.", "The resistivity times λ is 13.7 × 10⁻¹⁶ Ω m² in the ab plane and 10.5 along c, with a harmonic mean of 12.5.", "The mean plasma frequency is 4.21 eV for the majority spin and 1.79 eV for the minority spin, which add in squares. In these sums the two spins have 0.17 and 0.36 states per eV and atom, with root-mean-square velocities of 6.81 and 1.99 × 10⁵ m/s. With one relaxation time, the current's spin polarisation is 69%, in favour of the majority spin."]}, "run_times": {"this_property": ["r²SCAN single point with band energies, 4 runs (16 atoms, 1,134 k-points, spin-polarised): from 34 s (bands at 50 k-points) to 51 s (bands at 160 k-points) on 16 vCPUs (AMD EPYC), summing to 2.9 min.", "BoltzTraP2, band interpolation and Boltzmann transport, 2 runs (16 atoms, 23 bands): 10 s (50 irreducible k-points) and 18 s (115 irreducible k-points) on 4 vCPUs (AMD EPYC).", "Together these used 49 vCPU-minutes."]}}